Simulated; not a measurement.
{"material": "AlN with Ca on 8.33% of the cation sites and Zr on 8.33% of the cation sites, as a (0001) film at 0% biaxial strain", "wanted": "its permittivity, stiffness and piezoelectric constants", "series": ["AlN with 4 X on cation sites and 4 Zr on cation sites, in a cell of 48 formula units, as a film at 0% strain: the element X changes", "AlN with 4 Ca on cation sites and 4 X on cation sites, in a cell of 48 formula units, as a film at 0% strain: the element X changes", "AlN with n Ca on cation sites and n Zr on cation sites, in a cell of 48 formula units, as a film at 0% strain: the number n changes", "AlN with 4 Ca on cation sites and 4 Zr on cation sites, in a cell of 48 formula units, as a film: the strain changes"], "method": "Plane-wave PAW DFT in our DFT code, at 0 K, in a neutral periodic cell of 48 formula units, Al40Ca4Zr4N48, with a smooth cutoff centred at 570 eV (510 in HSE06). Structures were searched with the learned potential PET-MAD, and relaxed on the forces of r²SCAN+rVV10. The cations are in one fixed quasi-random arrangement. The film is a bulk cell with no surfaces, whose plane is held at this strain from the same composition's stress-free wurtzite phase (positive is tensile). Its height is free. Values in r²SCAN, PBEsol and LDA are each relaxed again in that functional, on its own lattice. Gaps are between the last filled and the first empty level on four k-points that include Γ, after a search for lower electronic states, and HSE06's are on the r²SCAN+rVV10 structures. Optical permittivities and Born charges are by perturbation theory, on k-points that our DFT code refines. The ions' harmonic response, the stiffness and the Berry phases are by finite differences on the k-point (¼, ¼, ¼).", "definitions": "Permittivities are relative and at fixed strain, stiffnesses are at fixed field, and piezoelectric constants are the proper ones. All are those of one domain, with no part from moving walls, hopping defects or a change of phase. Axis 3 is c, from a cation to the anion that it bonds along c, and the tensors are averaged about it. d33f = e33/C33 and e31f = e31 − e33·C13/C33 are a clamped film's, kt² = e33²/(e33² + ε₀·ε33·C33), and the sound speed is the longitudinal one at open circuit. Stiffnesses are the slopes of the stress in the strained state, and C13 is that of σ3. The effective polar frequency is that at which one vibration with all the Born charges' strength would give the ions' part of the permittivity. The shifts are means along axis 3, for a field or a strain along it, and linearity is tested only there. Coordinations are Hoppe's effective ones.", "known_errors": ["Mean errors of r²SCAN+rVV10 against measurements at room temperature, with marks that were set beforehand: undoped wurtzites' stiffness, 5% on 15 values (mark 10%); undoped wurtzites' piezoelectric constants, 17% on 6 values (mark 20%); undoped wurtzites' static permittivity, 8% on 5 values (mark 15%); AlScN's stiffness, 5% on 14 values (mark 10%) and 8% on 6 changes with doping (mark 50%); AlScN's piezoelectric constants e, 10% on 11 values (mark 20%) and 22% on 2 changes with doping (mark 50%); AlScN's piezoelectric constants d, 13% on 7 values (mark 30%); d33 in wurtzite alloys other than AlScN, 57% on 4 values (mark 30%), which misses; their gain in d33, 37% on 6 changes with doping (mark 50%); AlN alloys' coupling, 36% on 7 values (mark 30%) and 65% on 2 changes with doping (mark 50%), which misses; AlN alloys' sound speed, 6% on 5 values (mark 7%) and 20% on 3 changes with doping (mark 50%); AlN alloys' static permittivity, 19% on 8 values (mark 20%); wurtzites' optical permittivity, 12% on 11 values (mark 10%) and 37% on 5 changes with doping (mark 50%), which misses.", "For AlN and its alloys alone, the sizes were off by these amounts: static permittivity −35 to +15% (9 values); constants e −13 to +24% (14 values); constants d −22 to +28% (9 values); coupling −4 to +94% (7 values); stiffness −16 to +14% (19 values); optical permittivity −6 to −3% (3 values).", "Most alloys' measured values are films' or resonators', and laboratories differ by up to about half, so that error may not all be the method's. Strained films, GaN's piezoelectric constants and hosts other than AlN, GaN and ZnO weren't checked against measurements.", "Against denser k-meshes, in three alloys, the semilocal permittivities, stiffnesses and e33 moved by 0.2% at most, and the shears' e by under 2%.", "In 8 polar cells VASP, along our DFT code's patterns of shifts, differed on average by 12.6% in the ions' part of ε33, 1.2% in e33 and 0.3% in C33.", "In 12 nitride alloys, the standard deviation between two or three quasi-random arrangements was 0 to 8% in e33, 1 to 12% in d33f and 0 to 5% in ε33."], "phases": {"wurtzite": {"static_permittivity_33": {"r²SCAN+rVV10": 11.29, "r²SCAN": 11.33, "PBEsol": 12.11, "LDA": 11.83}, "static_permittivity_11": {"r²SCAN+rVV10": 9.01, "r²SCAN": 9.03, "PBEsol": 9.57, "LDA": 9.38}, "optical_permittivity_33": {"r²SCAN+rVV10": 4.9, "r²SCAN": 4.88, "PBEsol": 5.38, "LDA": 5.29}, "optical_permittivity_11": {"r²SCAN+rVV10": 4.68, "r²SCAN": 4.66, "PBEsol": 5.11, "LDA": 5.04}, "e33_C_per_m2": {"r²SCAN+rVV10": 1.73, "r²SCAN": 1.68, "PBEsol": 1.84, "LDA": 1.93}, "e31_C_per_m2": {"r²SCAN+rVV10": -0.65, "r²SCAN": -0.63, "PBEsol": -0.69, "LDA": -0.72}, "e15_C_per_m2": {"r²SCAN+rVV10": -0.36, "r²SCAN": -0.35, "PBEsol": -0.38, "LDA": -0.4}, "d33f_pm_per_V": {"r²SCAN+rVV10": 6.02, "r²SCAN": 5.82, "PBEsol": 7.0, "LDA": 7.06}, "e31f_C_per_m2": {"r²SCAN+rVV10": -1.36, "r²SCAN": -1.29, "PBEsol": -1.5, "LDA": -1.59}, "thickness_coupling_kt2_percent": {"r²SCAN+rVV10": 9.5, "r²SCAN": 8.9, "PBEsol": 10.7, "LDA": 11.5}, "C33_GPa": {"r²SCAN+rVV10": 288, "r²SCAN": 288, "PBEsol": 263, "LDA": 274}, "C11_GPa": {"r²SCAN+rVV10": 327, "r²SCAN": 326, "PBEsol": 307, "LDA": 321}, "C12_GPa": {"r²SCAN+rVV10": 139, "r²SCAN": 136, "PBEsol": 135, "LDA": 143}, "C13_GPa": {"r²SCAN+rVV10": 117, "r²SCAN": 115, "PBEsol": 116, "LDA": 123}, "C44_GPa": {"r²SCAN+rVV10": 99, "r²SCAN": 100, "PBEsol": 91, "LDA": 95}, "sound_speed_along_c_km_per_s": {"r²SCAN+rVV10": 9.53, "r²SCAN": 9.52, "PBEsol": 9.19, "LDA": 9.3}, "gap_eV": {"r²SCAN+rVV10": 2.63, "r²SCAN": 2.64, "PBEsol": 2.27, "LDA": 2.24, "HSE06": 3.46}, "lattice_constants_A": {"r²SCAN+rVV10": [3.207, 5.048], "r²SCAN": [3.211, 5.057], "PBEsol": [3.213, 5.047], "LDA": [3.189, 5.003]}, "what_explains_them_in_r²SCAN+rVV10": {"c_over_a": 1.574, "mean_u": 0.3866, "least_and_most_buckling_of_a_column_A": [0.24, 0.68], "volume_per_cation_site_A3": 22.47, "density_g_per_cm3": 3.505, "by_element": {"Al": {"coordination": 3.9, "bond_A": 1.901, "bader_charge_e": 2.49, "born_charge_11_33_e": [2.58, 2.72], "shift_against_N_pm_per_MV_per_cm": 0.25, "shift_against_N_pm_per_percent_of_strain": 0.89}, "Ca": {"coordination": 4.0, "bond_A": 2.251, "bader_charge_e": 1.43, "born_charge_11_33_e": [2.16, 2.34], "shift_against_N_pm_per_MV_per_cm": 0.33, "shift_against_N_pm_per_percent_of_strain": 2.51}, "Zr": {"coordination": 4.1, "bond_A": 2.069, "bader_charge_e": 2.3, "born_charge_11_33_e": [3.84, 4.22], "shift_against_N_pm_per_MV_per_cm": 0.4, "shift_against_N_pm_per_percent_of_strain": 1.83}, "N": {"coordination": 3.7, "bond_A": 1.918, "bader_charge_e": -2.39, "born_charge_11_33_e": [-2.65, -2.81]}}, "mean_stress_in_the_plane_GPa": 0.0, "effective_polar_frequency_11_33_per_cm": [611, 534], "ions'_part_of_the_permittivity_33": {"linear": 6.38, "between fields of ±1 MV/cm": 6.38}, "with_the_ions_clamped": {"e33_C_per_m2": -0.48, "C33_GPa": 416}, "ions'_part_of_e33_C_per_m2": {"linear": 2.22, "between strains of ±0.5%": 2.22}}}}, "changes": {"from": "AlN with Ca on 8.33% of the cation sites and Zr on 8.33% of the cation sites, stress-free", "the wurtzite phase's static permittivity along c": {"r²SCAN+rVV10": 0.0, "r²SCAN": 0.0, "PBEsol": 0.0, "LDA": 0.0, "methods_agree_on_the_sign": "too close to tell"}, "the wurtzite phase's e33, in C/m²": {"r²SCAN+rVV10": 0.0, "r²SCAN": 0.0, "PBEsol": 0.0, "LDA": 0.0, "methods_agree_on_the_sign": "too close to tell"}, "the wurtzite phase's d33 with its plane clamped, in pm/V": {"r²SCAN+rVV10": 0.0, "r²SCAN": 0.0, "PBEsol": 0.0, "LDA": 0.01, "methods_agree_on_the_sign": "too close to tell"}, "the wurtzite phase's thickness coupling kt², in %": {"r²SCAN+rVV10": 0.0, "r²SCAN": 0.0, "PBEsol": 0.0, "LDA": 0.0, "methods_agree_on_the_sign": "too close to tell"}, "the wurtzite phase's C33, in GPa": {"r²SCAN+rVV10": 0, "r²SCAN": 0, "PBEsol": 0, "LDA": 0, "methods_agree_on_the_sign": "too close to tell"}}, "r²SCAN+rVV10_structure_of_the_wurtzite_phase": {"cell_A": [[9.62, 0.0, 0.0], [0.0, 11.108, 0.0], [0.0, 0.0, 10.096]], "fractional_positions": {"Al": "0.0009 0.9993 0.9988; 0.1636 0.2465 0.9961; 0.0006 0.1617 0.2491; 0.1603 0.4062 0.2495; 0.9965 0.9984 0.5018; 0.1585 0.2506 0.5007; 0.9969 0.1652 0.7489; 0.1606 0.4080 0.7504; 0.0076 0.5031 0.9938; 0.1578 0.7557 0.0021; 0.0016 0.6725 0.2554; 0.1586 0.9255 0.2507; 0.9945 0.5013 0.5094; 0.1550 0.7579 0.5036; 0.9979 0.6688 0.7495; 0.1591 0.9194 0.7544; 0.3295 0.9978 0.9967; 0.5004 0.2531 0.0043; 0.3304 0.1736 0.2449; 0.5050 0.4028 0.2484; 0.5040 0.2452 0.4958; 0.3314 0.1572 0.7528; 0.3289 0.4911 0.0148; 0.4979 0.7516 0.9982; 0.5052 0.9291 0.2566; 0.5090 0.7559 0.5081; 0.4973 0.9161 0.7517; 0.8320 0.2516 0.9905; 0.6683 0.1591 0.2556; 0.6725 0.9965 0.5048; 0.8342 0.2460 0.5047; 0.6653 0.1651 0.7433; 0.8382 0.4185 0.7541; 0.6645 0.5007 0.9963; 0.8437 0.7514 0.9939; 0.8378 0.9240 0.2564; 0.6770 0.5007 0.5110; 0.8379 0.7526 0.5082; 0.6759 0.6722 0.7512; 0.8411 0.9151 0.7491", "Ca": "0.3324 0.0100 0.4944; 0.5047 0.4018 0.7514; 0.3296 0.6672 0.7571; 0.6677 0.0039 0.9864", "Zr": "0.3263 0.6728 0.2313; 0.3296 0.4892 0.4819; 0.8411 0.4125 0.2443; 0.6715 0.6756 0.2475", "N": "0.9974 0.0039 0.1884; 0.1585 0.2480 0.1847; 0.9970 0.1644 0.4395; 0.1366 0.4104 0.4340; 0.9983 0.0049 0.6898; 0.1624 0.2441 0.6922; 0.9970 0.1662 0.9388; 0.1676 0.4134 0.9429; 0.0160 0.5106 0.1849; 0.1491 0.7634 0.1905; 0.9959 0.6623 0.4426; 0.1408 0.9096 0.4313; 0.0016 0.4994 0.6977; 0.1410 0.7635 0.6866; 0.0043 0.6641 0.9396; 0.1635 0.9175 0.9472; 0.3316 0.0042 0.1986; 0.5063 0.2417 0.1928; 0.3286 0.2079 0.4252; 0.5267 0.4116 0.4407; 0.3263 0.9939 0.7156; 0.4947 0.2144 0.6744; 0.3336 0.1687 0.9462; 0.4952 0.4211 0.9748; 0.3317 0.4814 0.2143; 0.5020 0.7693 0.1871; 0.3331 0.6798 0.4461; 0.5240 0.9076 0.4382; 0.3098 0.4820 0.6735; 0.5246 0.7582 0.6894; 0.3270 0.6603 0.9946; 0.4752 0.9025 0.9361; 0.6725 0.9996 0.2100; 0.8330 0.2372 0.1848; 0.6725 0.1642 0.4438; 0.8351 0.4145 0.4488; 0.6729 0.9979 0.7004; 0.8342 0.2532 0.6919; 0.6630 0.2000 0.9251; 0.8383 0.4216 0.9511; 0.6601 0.4971 0.1888; 0.8486 0.7591 0.1876; 0.6731 0.6641 0.4498; 0.8355 0.9141 0.4465; 0.6916 0.5122 0.6941; 0.8373 0.7510 0.6939; 0.6689 0.6686 0.9509; 0.8601 0.9046 0.9320"}}, "run_times": ["one phase's search with PET-MAD, and its r²SCAN+rVV10 relaxations in our DFT code, 2 runs (96 atoms): 150 to 359 s each on 4 vCPUs (AMD EPYC).", "one phase's r²SCAN+rVV10 relaxations in our DFT code as a clamped film, with starts and steps from PET-MAD (96 atoms): 96 s on 8 vCPUs (AMD EPYC).", "r²SCAN+rVV10 relaxations and responses to fields and strains, for 1 phase, in our DFT code (96 atoms): 889 s on 16 vCPUs (Intel Xeon).", "the phases relaxed again in r²SCAN, in our DFT code, with steps from PET-MAD (96 atoms): 61 s on 8 vCPUs (Intel Xeon).", "r²SCAN relaxations and responses to fields and strains, for 1 phase, in our DFT code (96 atoms): 346 s on 16 vCPUs (AMD EPYC).", "the phases relaxed again in PBEsol, in our DFT code, with steps from PET-MAD (96 atoms): 338 s on 8 vCPUs (Intel Xeon).", "PBEsol relaxations and responses to fields and strains, for 1 phase, in our DFT code (96 atoms): 824 s on 16 vCPUs (AMD EPYC).", "the phases relaxed again in LDA, in our DFT code, with steps from PET-MAD (96 atoms): 56 s on 8 vCPUs (AMD EPYC).", "LDA relaxations and responses to fields and strains, for 1 phase, in our DFT code (96 atoms): 254 s on 16 vCPUs (AMD EPYC).", "HSE06 single points in our DFT code, with a search for lower electronic states (96 atoms): 125 s on 16 vCPUs (Intel Xeon)."]}